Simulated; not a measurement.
{"material": "amorphous SiO₂/largely crystalline HfO₂ with an oxide layer of 50% C and 50% Ca", "family": "dipole layers between amorphous silica and largely crystalline hafnia", "design": {"dopant": "C", "codopant": "Ca", "share": 50}, "added_cations_1e14_per_cm2": {"C": 3.63, "Ca": 3.63}, "method": "Learned potentials made this structure. NEP89 quenched the two films, and PET-MAD relaxed them, and then, with every mass set to 25 u, melted the middle of the stack at 5000 K, held it at 3200 K for 4.5 ps, cooled it to 1400 K in 9 ps and then to 100 K, and relaxed it. r²SCAN at 500 eV (PAW, Γ point, dipole correction) then relaxed it for up to 12 steps, towards 0.12 eV/Å. Atoms tagged 0 stayed where the potentials put them, and those tagged 2 moved as one body. The undoped stacks' and crystalline oxides' values were calculated beforehand in the DFT code, with the same PAW files. A threshold shift is the vacuum step of a blank, which is the same stack with a layer of HfO₂, less this stack's. In trials with C alone, no chain of bonds joined the silica to the hafnia in 12 of 16 cells. The shift of such a cell is that of two separate faces with the oxide between them, and not of a bonded gate stack. About half of the carbon was free CO₂.", "check_against_measurements": "This method missed its check: for six elements, differences between mean shifts were 0.32 V off, where 0.25 was allowed and predicting no change gives 0.44. That supports a large change's direction, and not its size. The other quantities are unchecked. No measured shift was compared for C. No measured shift was compared for Ca.", "limits": "There is no silicon channel, gate metal or fixed charge, and the layer was put at the interface by hand. The potentials have no explicit long-range electrostatics. PET-MAD's energies favour large dipoles more than r²SCAN's do, so it probably exaggerates differences between layers. The slab's free faces can set its gap. The melt's height is fixed by an assumed volume for each oxide, which the added thickness mostly repeats.", "note": "This is one small glass. Its step scatters from glass to glass by 0.6 to 1.2 V, depending on the layer, so only the mean of many is a prediction. A state's shares are as the DFT code divides it among the atoms, and another division would give other shares.", "zero_of_the_shifts": "The blank only adds HfO₂ to HfO₂, which should shift nothing, yet its vacuum step lies 0.26 ± 0.05 V from that of the stack with no layer, for an unknown cause. So the zero of these shifts is unsure by about that much, and those from the blank were mostly more negative than the measured ones.", "threshold_shift_of_all_cells_V": {"mean": -0.777, "standard_error": 0.092, "cells": 124, "mean_from_the_stack_with_no_layer": -0.517}, "r2SCAN": {"vacuum_step_hafnia_less_silica_eV": -0.914, "slab_gap_eV": 4.493, "highest_filled_state_shares": {"O": 0.95, "Si": 0.0, "Hf": 0.05, "Ca": 0.0, "C": 0.0}, "lowest_empty_state_shares": {"O": 0.42, "Si": 0.0, "Hf": 0.58, "Ca": 0.0, "C": 0.0}, "threshold_shift_V": -0.862, "largest_force_left_eV_per_angstrom": 0.282, "dopants": {"C": {"effective_coordination_number": 2.67, "oxygen_bond_angstrom": 1.251, "share_of_its_oxygens_on_Si": 0.18, "share_of_its_oxygens_on_Hf": 0.36}, "Ca": {"effective_coordination_number": 4.99, "oxygen_bond_angstrom": 2.408, "share_of_its_oxygens_on_Si": 0.28, "share_of_its_oxygens_on_Hf": 0.61}}, "Si_O_Si_bridges": 44, "oxygens_on_one_Si": 8, "O_O_bonds": 0}, "structure_from_the_learned_potentials": {"cell_angstrom": [10.5, 10.5, 30.0], "elements": "O O Si O Si Si Si O O O O Si O O O O O O O Si O Si O Si O Si Si O O Si O Si O O O O O Si O O Si O Si Si O O Si O O O O Si Si O O O Si O Si O O O O O O O O Si O Si Si O O O O O Hf O O Hf Hf Hf O O Hf O O O O O Hf O O Hf Hf Hf Hf O O O O O Hf O Hf O O O Hf O O O O O O O Hf Hf Hf Hf Hf O Hf Hf O O O O O O Hf O O Hf O O O Hf O O Hf O O O O O O Ca C Ca O O Ca C O O C O O O O O C Ca", "tags": "10101110010010010110101010010010010000111011101000000100111001110110001011212111111121122221121212111121122121122222111111212111111121111221111111111111111111111111", "positions_angstrom": [[3.607, 1.399, 10.119], [4.858, 1.587, 7.726], [4.92, 6.824, 9.592], [4.294, 5.002, 6.805], [0.604, 3.858, 11.492], [3.235, 2.102, 11.526], [1.711, 8.419, 13.347], [9.667, 4.363, 6.209], [8.791, 8.791, 8.352], [1.702, 2.65, 11.486], [9.619, 6.216, 7.872], [8.195, 3.984, 6.83], [4.131, 5.779, 10.546], [8.882, 0.385, 5.258], [7.023, 5.058, 6.474], [9.932, 3.545, 10.444], [2.601, 3.229, 5.993], [3.458, 0.939, 12.61], [7.704, 2.258, 10.703], [2.325, 1.642, 6.094], [1.852, 6.908, 14.182], [7.65, 1.052, 6.104], [3.146, 9.046, 13.642], [9.894, 7.629, 8.609], [5.478, 9.516, 12.824], [5.708, 5.776, 7.062], [1.197, 8.036, 6.333], [10.084, 6.827, 12.637], [0.794, 8.129, 7.93], [0.125, 5.529, 6.779], [5.498, 8.053, 10.474], [8.999, 10.402, 8.358], [2.305, 1.253, 7.697], [0.524, 9.355, 13.815], [0.942, 1.291, 5.351], [7.701, 0.554, 7.656], [5.988, 5.991, 8.649], [3.509, 1.893, 8.604], [7.262, 9.995, 11.099], [7.276, 7.496, 12.187], [4.276, 5.009, 11.943], [0.524, 9.231, 5.48], [6.339, 8.785, 11.638], [4.183, 10.274, 13.534], [8.834, 0.444, 15.52], [8.339, 3.732, 8.427], [0.561, 6.853, 11.349], [3.242, 3.494, 8.613], [4.696, 9.592, 7.17], [5.389, 7.23, 6.4], [7.774, 2.646, 6.051], [4.857, 0.524, 6.469], [4.173, 8.086, 7.078], [7.706, 4.975, 10.869], [3.883, 7.493, 8.571], [3.593, 0.827, 5.485], [8.354, 3.635, 10.077], [1.7, 7.931, 11.772], [7.228, 5.808, 12.218], [1.544, 5.079, 7.439], [6.196, 0.616, 5.57], [9.083, 0.695, 12.548], [4.148, 3.417, 11.814], [10.127, 7.398, 10.168], [0.556, 6.672, 5.712], [9.293, 0.427, 9.848], [1.146, 5.35, 11.077], [10.387, 0.167, 5.838], [2.803, 8.039, 6.217], [2.924, 4.26, 7.208], [8.344, 0.767, 11.135], [10.269, 0.291, 7.448], [5.141, 2.722, 21.382], [8.498, 0.954, 21.95], [6.135, 4.47, 22.918], [7.609, 9.674, 20.317], [1.86, 6.216, 23.895], [5.083, 6.179, 21.42], [3.088, 5.524, 12.98], [1.909, 6.047, 19.925], [5.414, 6.89, 19.315], [0.771, 9.16, 18.124], [2.589, 9.966, 17.938], [8.617, 7.925, 21.952], [9.545, 0.968, 23.673], [7.718, 2.686, 20.194], [4.475, 3.225, 16.365], [6.134, 0.969, 22.926], [8.331, 2.717, 24.02], [3.19, 7.968, 23.857], [7.023, 6.222, 22.3], [0.768, 4.441, 20.569], [1.0, 7.714, 16.868], [1.86, 9.713, 23.899], [4.027, 7.999, 22.034], [7.024, 2.719, 22.301], [1.872, 2.636, 20.149], [8.329, 6.212, 24.016], [0.632, 7.562, 19.673], [3.506, 7.582, 19.957], [8.432, 0.749, 17.72], [2.617, 6.246, 22.011], [9.547, 4.468, 23.66], [7.991, 5.238, 13.516], [3.549, 1.574, 16.452], [3.186, 0.966, 23.846], [0.109, 2.71, 22.957], [3.238, 1.047, 20.224], [7.024, 9.72, 22.304], [8.532, 4.533, 21.858], [2.68, 2.704, 22.073], [8.329, 9.714, 24.026], [0.108, 6.215, 22.96], [0.108, 9.714, 22.968], [6.133, 7.97, 22.927], [0.82, 4.463, 24.733], [4.14, 4.437, 22.043], [4.108, 0.927, 22.054], [8.968, 7.939, 19.859], [9.384, 3.982, 19.899], [1.038, 3.596, 17.022], [7.18, 6.83, 20.272], [9.546, 7.968, 23.669], [10.117, 6.404, 17.32], [3.188, 4.47, 23.845], [3.321, 4.362, 20.132], [4.84, 1.033, 17.984], [5.075, 9.715, 21.198], [10.111, 9.817, 19.727], [1.44, 5.352, 18.056], [9.866, 5.46, 14.029], [5.446, 8.581, 18.369], [0.82, 0.968, 24.742], [8.787, 0.785, 19.838], [7.939, 5.947, 16.523], [9.18, 7.222, 15.242], [9.272, 5.853, 19.171], [1.859, 2.715, 23.893], [0.819, 7.962, 24.74], [10.445, 2.038, 20.104], [4.224, 10.006, 19.017], [1.69, 2.212, 15.646], [2.395, 2.615, 18.202], [2.77, 9.672, 22.115], [5.373, 5.354, 18.178], [4.364, 0.453, 14.969], [7.2, 3.133, 15.279], [8.758, 9.143, 13.894], [7.938, 6.915, 15.679], [4.91, 3.217, 18.791], [6.409, 1.94, 13.459], [5.683, 5.424, 12.588], [0.276, 1.162, 14.104], [2.979, 6.208, 14.116], [10.464, 0.194, 16.981], [0.15, 4.99, 15.776], [6.802, 2.515, 14.377], [3.786, 6.145, 15.016], [6.953, 7.507, 15.23], [0.078, 3.879, 13.03], [9.868, 3.457, 17.967], [9.178, 8.162, 17.894], [9.205, 0.451, 16.748], [5.65, 5.16, 16.014]]}, "structure_after_r2SCAN": {"cell_angstrom": [10.5, 10.5, 30.0], "elements": "O O Si O Si Si Si O O O O Si O O O O O O O Si O Si O Si O Si Si O O Si O Si O O O O O Si O O Si O Si Si O O Si O O O O Si Si O O O Si O Si O O O O O O O O Si O Si Si O O O O O Hf O O Hf Hf Hf O O Hf O O O O O Hf O O Hf Hf Hf Hf O O O O O Hf O Hf O O O Hf O O O O O O O Hf Hf Hf Hf Hf O Hf Hf O O O O O O Hf O O Hf O O O Hf O O Hf O O O O O O Ca C Ca O O Ca C O O C O O O O O C Ca", "tags": "10101110010010010110101010010010010000111011101000000100111001110110001011212111111121122221121212111121122121122222111111212111111121111221111111111111111111111111", "positions_angstrom": [[3.584, 1.352, 10.097], [4.858, 1.587, 7.726], [4.934, 6.841, 9.585], [4.294, 5.002, 6.805], [0.628, 3.711, 11.517], [3.351, 2.079, 11.518], [1.924, 8.39, 13.12], [9.667, 4.363, 6.209], [8.791, 8.791, 8.352], [1.772, 2.52, 11.649], [9.619, 6.216, 7.872], [8.195, 3.984, 6.83], [4.088, 5.831, 10.512], [8.882, 0.385, 5.258], [7.023, 5.058, 6.474], [10.011, 3.353, 10.412], [2.601, 3.229, 5.993], [3.784, 0.996, 12.605], [7.738, 2.194, 10.686], [2.325, 1.642, 6.094], [2.164, 7.024, 14.093], [7.65, 1.052, 6.104], [3.389, 9.014, 13.148], [9.894, 7.629, 8.609], [5.793, 9.493, 12.782], [5.708, 5.776, 7.062], [1.197, 8.036, 6.333], [10.174, 6.506, 12.621], [0.794, 8.129, 7.93], [0.125, 5.529, 6.779], [5.598, 8.041, 10.441], [8.999, 10.402, 8.358], [2.305, 1.253, 7.697], [0.787, 9.382, 13.586], [0.942, 1.291, 5.351], [7.701, 0.554, 7.656], [5.988, 5.991, 8.649], [3.509, 1.893, 8.604], [7.454, 9.918, 10.984], [7.441, 7.42, 12.09], [4.317, 5.008, 11.865], [0.524, 9.231, 5.48], [6.543, 8.719, 11.561], [4.44, 10.198, 13.397], [9.403, 0.559, 15.354], [8.339, 3.732, 8.427], [0.585, 6.657, 11.302], [3.242, 3.494, 8.613], [4.696, 9.592, 7.17], [5.389, 7.23, 6.4], [7.774, 2.646, 6.051], [4.857, 0.524, 6.469], [4.173, 8.086, 7.078], [7.859, 4.898, 10.864], [3.883, 7.493, 8.571], [3.593, 0.827, 5.485], [8.431, 3.552, 10.065], [1.735, 7.744, 11.627], [7.322, 5.751, 12.166], [1.544, 5.079, 7.439], [6.196, 0.616, 5.57], [9.247, 0.684, 12.478], [4.225, 3.428, 11.642], [10.129, 7.28, 10.159], [0.556, 6.672, 5.712], [9.404, 0.458, 9.799], [1.2, 5.161, 11.022], [10.387, 0.167, 5.838], [2.803, 8.039, 6.217], [2.924, 4.26, 7.208], [8.463, 0.739, 11.098], [10.269, 0.291, 7.448], [5.829, 2.71, 21.108], [9.172, 0.942, 21.691], [6.819, 4.456, 22.644], [8.296, 9.663, 20.063], [2.544, 6.202, 23.621], [5.767, 6.164, 21.137], [3.187, 5.408, 12.991], [2.618, 6.028, 19.645], [6.078, 6.87, 19.022], [1.447, 9.215, 17.886], [3.245, 10.051, 17.691], [9.298, 7.89, 21.676], [10.229, 0.953, 23.399], [8.404, 2.672, 19.94], [5.087, 3.158, 16.039], [6.817, 0.955, 22.652], [9.015, 2.703, 23.746], [3.873, 7.954, 23.583], [7.707, 6.208, 22.026], [1.457, 4.44, 20.296], [1.702, 7.786, 16.617], [2.544, 9.699, 23.625], [4.715, 7.984, 21.766], [7.707, 2.704, 22.027], [2.57, 2.639, 19.886], [9.013, 6.198, 23.742], [1.308, 7.516, 19.306], [4.172, 7.555, 19.677], [9.028, 0.766, 17.548], [3.303, 6.226, 21.736], [10.231, 4.454, 23.386], [7.922, 5.2, 13.552], [4.062, 1.551, 16.281], [3.869, 0.951, 23.572], [0.792, 2.696, 22.683], [3.924, 1.048, 19.96], [7.707, 9.705, 22.03], [9.215, 4.53, 21.581], [3.373, 2.7, 21.806], [9.012, 9.699, 23.752], [0.791, 6.201, 22.686], [0.791, 9.699, 22.694], [6.816, 7.955, 22.653], [1.504, 4.449, 24.459], [4.827, 4.424, 21.775], [4.794, 0.92, 21.79], [9.627, 7.917, 19.587], [10.07, 3.979, 19.638], [1.638, 3.594, 16.738], [7.844, 6.813, 19.987], [10.229, 7.954, 23.395], [10.879, 6.455, 17.094], [3.871, 4.455, 23.571], [4.019, 4.352, 19.836], [5.504, 1.039, 17.725], [5.756, 9.708, 20.922], [10.798, 9.784, 19.51], [2.126, 5.34, 17.77], [9.854, 5.292, 14.122], [6.129, 8.585, 18.132], [1.504, 0.954, 24.468], [9.5, 0.779, 19.627], [8.59, 5.778, 16.08], [9.679, 7.345, 15.052], [9.946, 5.836, 18.894], [2.543, 2.7, 23.619], [1.503, 7.948, 24.466], [11.146, 2.025, 19.867], [4.912, 10.016, 18.758], [2.226, 2.199, 15.387], [3.009, 2.602, 17.921], [3.452, 9.656, 21.84], [6.046, 5.375, 17.828], [4.599, 0.188, 14.894], [8.018, 3.093, 15.425], [9.01, 9.291, 13.885], [8.499, 6.977, 15.546], [5.661, 3.227, 18.473], [6.933, 1.674, 13.942], [5.746, 5.443, 12.427], [0.699, 1.214, 13.839], [3.211, 6.244, 14.042], [11.048, 0.212, 16.776], [0.724, 5.017, 15.544], [7.471, 2.355, 14.701], [4.089, 6.202, 14.879], [7.464, 7.623, 15.358], [0.024, 3.724, 13.028], [10.503, 3.399, 17.715], [9.817, 8.161, 17.628], [9.8, 0.503, 16.574], [6.112, 5.191, 15.62]]}, "run_times": ["melt and quench of 2 cells with the learned potential PET-MAD, 64 runs (164 atoms): 2,156 to 4,932 s each on 4 vCPUs (AMD EPYC, Intel Xeon).", "r²SCAN relaxation, 125 runs (164 atoms): 141 to 1,114 s each on 16 vCPUs (AMD EPYC, Intel Xeon).", "HSE06 single point, 4 runs (164 atoms): 451 to 696 s each on 16 vCPUs (AMD EPYC)."]}